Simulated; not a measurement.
{"formula": "RbNiH3", "space_group": "P6_3/mmc", "property": "Bader charges", "method": {"name": "r²SCAN, with Bader's analysis of the density", "program": "our DFT code", "known_error": "In our tests on over 100 crystals, our DFT code's and VASP's mean charges of an element differed by 0.01 e in the median, and by about 0.3 e at most, in perchlorates, where our DFT code's match a calculation with all the electrons."}, "notes": ["A Bader charge is not an oxidation state: in a salt it's usually smaller, and in an alloy it also counts how the atoms share the space.", "Our own script averages the atoms' charges, and gives any maximum of the density on a bond between two like atoms of a non-metal or metalloid to those atoms.", "The remaining notes are on the crystal's structure and ground state.", "r²SCAN can choose the wrong magnetic order, or give one to a crystal that really has none."], "caution": "The crystal's structure or ground state is in some doubt; see the notes after the results.", "values": {"mean_charges_e": {"Rb": 0.8, "Ni": 0.41, "H": -0.4}, "mean_basin_volumes_Å3": {"Rb": 28.5, "Ni": 12.8, "H": 9.3}}, "structure": {"cell": {"a": 5.863, "c": 4.65}, "sites": [["Rb", "2c", "1/3", "2/3", 0.25], ["Ni", "2a", 0, 0, 0], ["H", "6h", 0.8803, 0.7606, 0.25]], "relaxed_in": "r²SCAN", "starting_structure": "a calculated one, made by putting other elements into a structure from the Materials Project or the Crystallography Open Database and relaxing it with the learned potential PET-OMat"}, "ground_state": {"method": "r²SCAN", "program": "our DFT code", "energy_above_hull_meV_per_atom": 0, "magnetic_order": "antiferromagnetic"}, "notes_on_the_results": {"notes": ["The remaining notes are on the crystal's structure and ground state.", "Without a U, the gap in r²SCAN of a compound with moments on an open d shell can be several times too narrow."]}, "run_times": {"this_property": ["Our DFT code, r²SCAN single point with Bader charges (20 atoms, 144 k-points, spin-polarised): 13 s on 16 vCPUs (AMD EPYC)."]}}